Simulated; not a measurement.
{"formula": "Sc2PdZn", "space_group": "Fm-3m", "property": "relaxed structure and formation energy", "method": {"name": "r²SCAN", "program": "dft", "known_error": "On alloys and other crystals with few anions or none in our tests, it missed measured formation enthalpies by 0.05 eV per atom and volumes by 1.5% on average. Its competing phases and elements may have used any of our builds. Put on one zero, their energies agreed within 0.13 meV per atom in nine of ten, but about one magnetic run in fifty ended in another state."}, "notes": ["A learned potential took the relaxation's first steps, and DFT finished it. No distortion of lower symmetry was looked for, except any that an order of spins or orbitals brings, so the crystal may be unstable against one.", "The hull is built from a list of measured and predicted phases of these elements, in the same method. Most of those were relaxed by a learned potential and then loosely by DFT, which in a few left the potential's cell as it was.", "In our tests the cohesive energies of 22 transition metals missed by 0.4 eV per atom on average, and a compound carries its elements' errors in proportion.", "The states at the Fermi level are averaged over about 0.1 eV.", "The formation energy is relative to hcp Sc (ferromagnetic in r²SCAN, unlike the real metal; the moments lower that metal by about 40 meV per Sc atom), fcc Pd (ferromagnetic in r²SCAN, unlike the real metal; the moments lower that metal by about 10 meV per Pd atom) and hcp Zn.", "The relaxed crystal is itself among the listed phases, one from the Materials Project."], "caution": "Some of these results are doubtful; see the notes after them.", "values": {"formation_energy_eV_per_atom": -0.646, "energy_above_hull_meV_per_atom": 17, "cohesive_energy_eV_per_atom": 4.05, "band_gap_eV": 0.0, "states_at_fermi_level_per_eV_per_atom": 0.56, "unenhanced_sommerfeld_coefficient_mJ_per_K2_per_mol_of_atoms": 1.31, "density_g_per_cm3": 5.98, "volume_Å3_per_atom": 18.17, "magnetic_order": "none", "dimensions_of_bonding": 3, "is_polar": false, "nearest_neighbours_Å": {"Sc–Pd": 2.87, "Sc–Zn": 2.87}, "neighbours": {"Sc": "4 Zn at 2.87 Å, 4 Pd at 2.87 Å and 6 Sc at 3.31 Å", "Pd": "8 Sc at 2.87 Å and 6 Zn at 3.31 Å", "Zn": "8 Sc at 2.87 Å and 6 Pd at 3.31 Å"}, "lowest_mixture_of_other_formulas": [{"formula": "Sc3Pd2Zn", "space_group": "P4/mmm", "share_of_atoms": 0.667, "formation_energy_eV_per_atom": -0.746, "structure_is_from": "OQMD"}, {"formula": "Sc6PdZn5", "space_group": "Cmmm", "share_of_atoms": 0.333, "formation_energy_eV_per_atom": -0.493, "structure_is_from": "Alexandria"}], "energy_above_that_mixture_meV_per_atom": 16}, "structure": {"cell": {"a": 6.625}, "sites": [["Sc", "8c", 0.25, 0.25, 0.25], ["Pd", "4a", 0, 0, 0], ["Zn", "4b", 0.5, 0.5, 0.5]], "relaxed_in": "r²SCAN", "before_relaxation": {"source": "a calculated one from the Open Quantum Materials Database", "space_group": "Fm-3m", "cell": {"a": 6.649}, "sites": [["Sc", "8c", 0.25, 0.25, 0.25], ["Pd", "4a", 0, 0, 0], ["Zn", "4b", 0.5, 0.5, 0.5]]}}, "notes_on_the_results": {"notes": ["The crystal lies 17 meV per atom above another structure of this formula, one from OQMD in space group P4/mmm. That structure has a formation energy of −0.663 eV per atom and 18.2 Å³ per atom, and is listed with 4 atoms in its primitive cell. On its own mesh of k-points, that structure's gap is zero in r²SCAN.", "No lower state came from starting with parallel or opposed spins."]}, "run_times": {"relaxation_and_ground_state": ["The learned potential PET-MAD, first guess at the structure, which DFT may not use (4 atoms): 9 s on 4 vCPUs (AMD EPYC).", "r²SCAN single point, 11 runs: from 4 s (4 atoms, 5×5×5 k-mesh, spin-polarised) to 18 s (8 atoms, 256 k-points, spin-polarised, light settings) on 4 vCPUs, summing to 91 s.", "r²SCAN relaxation, 2 runs (4 atoms): 5 s (8×8×8 k-mesh, 5 steps) and 18 s (14×14×14 k-mesh, 4 steps) on 4 vCPUs.", "r²SCAN single point with band energies (4 atoms, 9×9×9 k-mesh, bands at 108 k-points): 10 s on 4 vCPUs (Intel Xeon).", "Together these used 8.9 vCPU-minutes."]}}